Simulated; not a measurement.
{"formula": "ZnZrF6", "space_group": "Fm-3m", "property": "relaxed structure and formation energy", "method": {"name": "r²SCAN", "program": "dft", "known_error": "On oxides and halides in our tests, it missed measured formation enthalpies by 0.07 eV per atom and volumes by 1% on average. Its competing phases and elements may have used any of our builds. Put on one zero, their energies agreed within 0.13 meV per atom in nine of ten, but about one magnetic run in fifty ended in another state."}, "notes": ["A learned potential took the relaxation's first steps, and DFT finished it. No distortion of lower symmetry was looked for, except any that an order of spins or orbitals brings, so the crystal may be unstable against one.", "The hull is built from a list of measured and predicted phases of these elements, in the same method. Most of those were relaxed by a learned potential and then loosely by DFT, which in a few left the potential's cell as it was.", "In our tests the cohesive energies of 22 transition metals missed by 0.4 eV per atom on average, and a compound carries its elements' errors in proportion.", "The formation energy is relative to hcp Zn, ω-Zr (lower in r²SCAN than its usual form) and F₂ molecules.", "The relaxed crystal is itself among the listed phases, one from the Materials Project.", "The gap of a halide in r²SCAN is typically 25 to 35% too narrow, by our tests."], "structure": {"cell": {"a": 8.054}, "sites": [["Zn", "4a", 0, 0, 0], ["Zr", "4b", 0.5, 0.5, 0.5], ["F", "24e", 0.2502, 0, 0]], "relaxed_in": "r²SCAN", "before_relaxation": {"source": "a calculated one from the Materials Project", "space_group": "Fm-3m", "cell": {"a": 8.058}, "sites": [["Zn", "4a", 0, 0, 0], ["Zr", "4b", 0.5, 0.5, 0.5], ["F", "24e", 0.2501, 0, 0]]}}, "values": {"formation_energy_eV_per_atom": -3.481, "energy_above_hull_meV_per_atom": 19, "cohesive_energy_eV_per_atom": 5.04, "band_gap_eV": 6.8, "gap_is_direct": true, "least_direct_gap_eV": 6.8, "density_g_per_cm3": 3.44, "volume_Å3_per_atom": 16.33, "magnetic_order": "none", "dimensions_of_bonding": 3, "is_polar": false, "nearest_neighbours_Å": {"Zr–F": 2.01, "Zn–F": 2.02}, "neighbours": {"Zn": "6 F at 2.02 Å [ZnF₆ octahedron]", "Zr": "6 F at 2.01 Å [ZrF₆ octahedron]", "F": "1 Zr at 2.01 Å and 1 Zn at 2.02 Å (Zr–F–Zn 180°)"}, "lowest_mixture_of_other_formulas": [{"formula": "ZrF4", "space_group": "P2_1/c", "share_of_atoms": 0.625, "formation_energy_eV_per_atom": -4.045, "structure_is_from": "the Materials Project"}, {"formula": "ZnF2", "space_group": "P4_2/mnm", "share_of_atoms": 0.375, "formation_energy_eV_per_atom": -2.591, "structure_is_from": "the Materials Project"}], "energy_above_that_mixture_meV_per_atom": 19}, "notes_on_the_results": {"notes": ["Through its 6 F, Zn shares corners with 6 Zr. Through its 6 F, Zr shares corners with 6 Zn.", "Another structure of this formula, one built by analogy with a form of ZnTiF₆, in space group R-3, lies 4 meV per atom below the crystal, which counts as a tie, and its volume is about 10% smaller.", "No moments survive from a start with parallel spins.", "The band gap is direct, at L."]}, "run_times": {"relaxation_and_ground_state": ["r²SCAN single point, 2 runs (8 atoms): 7 s (4×4×4 k-mesh, spin-polarised) and 7 s (7×7×7 k-mesh) on 4 vCPUs (AMD EPYC).", "r²SCAN relaxation (8 atoms, 4×4×4 k-mesh, 5 steps): 8 s on 4 vCPUs (AMD EPYC).", "r²SCAN single point with band energies, 2 runs (8 atoms, 4×4×4 k-mesh): 6 s (bands at 34 k-points) and 7 s (bands at 22 k-points) on 4 vCPUs (AMD EPYC).", "Together these used 2.3 vCPU-minutes."]}}